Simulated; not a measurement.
{"material": "amorphous InGaZnO₄", "defect": "Cu in place of Ga", "method": "These results are calculated by density functional theory, in the hybrid HSE06 unless a key names another functional. The film is modelled by 6 periodic cells, with no surface, which were chosen from 8 for a low energy and a wide gap. First the learned potential PET-MAD-S 1.6 quenched them from the melt at about 60 K/ps, with springs to keep hot anions from pairing. r²SCAN then aged each by keeping whichever of over 100 local disturbances lowered it, and r²SCAN+rVV10 relaxed it to zero stress. Plain r²SCAN then relaxed its atoms once more. Each site is a random Ga atom of a cell. The film only relaxes about the defect, and isn't melted or annealed with it, so an impurity that was there during growth may be bonded otherwise. Our plane-wave PAW DFT code relaxed each charge at fixed volume and spin, first in r²SCAN (500 eV) from distorted starts and from the neighbouring charges' structures, and then in HSE06 (450 eV) from the best of those, and at some sites also from the bond that two holes make in the cell with nothing added, at the k-point (¼, ¼, ¼), with Γ too for the band edges. Spin–orbit coupling and zero-point motion are left out. Charged cells have Kumagai and Oba's correction, and vertical levels that of Gake et al., both in our own code, with the film's dielectric constants from perturbation theory in r²SCAN, at Γ in one to three of its cells. A carrier that is trapped away from the defect gets a point charge of its own, even in a neutral cell. Where such a neutral has one pair and no spin, the defect's point charge is shifted by the dipole of the ions' moves. With a distant carrier the correction is rough, and can be off by more than the error stated below.", "known_error": "In our tests, mostly on vacancies, H and main-group guests in oxides and nitrides, a site's thermodynamic level in HSE06 moved by 0.05 eV in VASP at the same structures (root mean square), by 0.2 in a cell four times as large, and by 0.2 with 60% more starts, which moved a mean of six sites by 0.1. Most hardly moved, and a few by 1 eV or more. Those starts moved HSE06's vertical levels by 0.4 eV, and formation energies in both HSE06 and r²SCAN by 0.2, apart from two sites in Si₃N₄. Where we compared them, HSE06's gaps of such cells lay from about 1.5 eV under measured ones (SiO₂ and AlN) to about 1 over (Nb₂O₅), so whether a level near an edge is in a real film's gap isn't settled.", "check_against_measurements": "In HSE06, eleven vertical levels in amorphous oxides were 0.9 eV from measured absorption, photoemission and detrapping energies (root mean square), which misses our bar of 0.6, though an absorption also has the attraction that these leave out. The error in a change was 1.2 eV, against 2.1 for predicting none. HSE06's thermodynamic levels in two silicate glasses failed against redox potentials in melts: under 80% of pairs were in order, and changes were worse than predicting none. A melt compensates each charge and these cells don't, and the errors follow the defect's charge, by about 1 eV for each unit.", "definitions": "A level is the Fermi level at which two relaxed charges are equal in energy, whatever barrier lies between them. A vertical level keeps the atoms of its first charge, and has no attraction between electron and hole. Each method's edges are its own highest filled and lowest empty levels of the same cell with nothing added. They can be tail states, and they and the film's own traps can lie on the miscoordinated atoms that a fast quench leaves. U is the level at which a charge gains an electron less that at which it loses one. It is given only at sites where every carrier is on or beside the defect, and the spin on the Cu changes in both steps with no bond between anions made or broken, so its mean needn't be the difference of the mean levels. A carrier counts as spread if under about half of it lies in a sphere of 15 atoms' volume. So small a cell can't hold a shallow, hydrogen-like state. A state with no unpaired electron is spin-restricted. Some vertical levels' final states were also tried with two unpaired electrons, of parallel or opposed spins, and the lowest that is on or beside the defect counts. Each method has its own state of each charge, which is the lowest that it found before any correction, except that one with a spread carrier has to be 0.7 eV lower to count, and one with a carrier trapped elsewhere 0.5 eV. Charges that weren't tried can be lower, as the film itself can trap further carriers. A bond is any contact within 0.45 Å of the covalent radii's sum that no third atom bridges at over 80°. But two cations, or two anions, that have two N or O neighbours in common count as bonded only if they share a filled orbital near the gap. Formation energies have the Fermi level at the method's own valence edge, and exchange atoms with fcc Cu and α-Ga. They leave out what the glass itself gained, where undoing the defect shows a gain. If the Cu held all the change, its formal valence would be the charge plus 3. An atom's spin or share is that in its Voronoi cell. Where a state lists contacts between the film's cations, two that have an N or O neighbour in common appear only if they share a filled orbital near the gap. A real bond can be missing from that list.", "charges_tried": ["+1", "0", "−1", "−2"], "site": "6 of 6", "place_angstrom": [4.86, 7.73, 2.02], "bonds_of_the_Ga_that_was_there_in_r2scan": "O at 1.83, O at 1.83, O at 1.86, O at 1.88 Å", "the_host_cells_atoms_by_number_of_bonds_in_r2scan": {"Ga": {"4": 10, "5": 4, "6": 1}, "In": {"5": 8, "6": 7}, "O": {"3": 29, "4": 31}, "Zn": {"3": 1, "4": 10, "5": 4}}, "structure_before_relaxing_made_from_the_r2scan_host": {"lattice_angstrom": [[10.852, 0.009, 0.116], [0.005, 11.096, 0.023], [0.115, 0.02, 10.898]], "positions_angstrom": {"Ga1": [1.98, 8.16, 0.97], "Ga2": [5.51, 4.21, 3.62], "Ga3": [10.78, 1.68, 2.45], "Ga4": [3.16, 4.22, 8.77], "Ga5": [2.85, 0.72, 4.8], "Ga6": [7.01, 8.14, 6.9], "Ga7": [9.15, 3.21, 10.74], "Ga8": [-0.01, 5.17, 2.72], "Ga9": [3.76, 7.09, 9.47], "Ga10": [5.55, 5.18, 7.57], "Ga11": [4.9, 6.99, 5.09], "Ga12": [1.64, 10.48, 9.37], "Ga13": [3.97, 1.52, 7.95], "Ga14": [0.06, 2.41, 5.04], "In15": [0.74, 5.44, 10.12], "In16": [9.33, 0.13, 10.84], "In17": [3.83, 9.48, 6.91], "In18": [6.89, 8.58, 10.39], "In19": [1.81, 6.89, 6.87], "In20": [9.7, 8.4, 8.48], "In21": [9.42, 7.43, 0.89], "In22": [0.25, 2.29, 8.01], "In23": [10.63, 9.72, 3.07], "In24": [7.03, 9.74, 2.78], "In25": [8.84, 0.07, 5.67], "In26": [7.78, 1.88, 2.81], "In27": [2.65, 11.22, 1.82], "In28": [6.36, 1.34, 10.68], "In29": [6.59, 5.05, 0.94], "O30": [7.24, 0.03, 4.24], "O31": [2.4, 2.44, 8.46], "O32": [6.36, 2.83, 1.26], "O33": [9.89, 6.07, 4.13], "O34": [5.69, 9.21, 1.35], "O35": [6.45, 10.56, 9.72], "O36": [4.61, 5.48, 9.2], "O37": [4.25, 0.77, 0.54], "O38": [7.52, 0.29, 1.38], "O39": [4.84, 8.38, 10.06], "O40": [3.23, 7.75, 5.34], "O41": [2.32, 6.85, 10.66], "O42": [8.4, 1.73, 9.76], "O43": [2.53, 4.11, 10.57], "O44": [-0.14, 0.96, 6.41], "O45": [4.26, 1.05, 6.19], "O46": [8.71, 8.5, 2.8], "O47": [10.74, 3.49, 9.83], "O48": [7.59, 7.55, 8.59], "O49": [2.96, 8.03, 8.11], "O50": [9.97, 6.67, 9.68], "O51": [7.92, 4.44, 10.33], "O52": [2.38, 10.36, 5.8], "O53": [7.41, 1.24, 6.77], "O54": [4.79, 6.08, 1.21], "O55": [9.07, 9.21, 10.45], "O56": [1.63, 5.49, 5.31], "O57": [1.62, 2.02, 1.53], "O58": [10.26, 9.62, 5.09], "O59": [10.41, 0.04, 1.59], "O60": [4.02, 0.57, 3.37], "O61": [1.85, 5.41, 2.53], "O62": [0.33, 8.14, 1.71], "O63": [2.05, 2.44, 4.96], "O64": [2.31, 9.88, 11.06], "O65": [9.35, 2.55, 1.52], "O66": [4.03, 3.65, 2.54], "O67": [5.84, 9.59, 6.77], "O68": [3.09, 8.12, 2.42], "O69": [3.36, 10.88, 8.65], "O70": [6.24, 2.58, 4.07], "O71": [5.53, 6.85, 6.8], "O72": [7.85, 7.39, 5.49], "O73": [10.42, 3.55, 6.54], "O74": [10.58, 7.14, 6.85], "O75": [5.79, 7.75, 3.66], "O76": [4.19, 3.95, 7.16], "O77": [1.3, 11.23, 3.43], "O78": [8.48, 9.68, 7.24], "O79": [10.24, 5.44, 1.14], "O80": [9.61, 1.44, 4.08], "O81": [7.25, 4.56, 7.67], "O82": [7.41, 6.98, 0.69], "O83": [0.5, 0.83, 9.68], "O84": [4.46, 5.23, 4.71], "O85": [0.61, 9.52, 8.22], "O86": [7.01, 5.08, 3.0], "O87": [1.76, 5.32, 8.25], "O88": [5.48, 2.07, 8.86], "O89": [0.21, 3.41, 3.37], "Zn90": [6.93, 10.81, 7.91], "Zn91": [4.45, 10.25, 10.31], "Zn92": [3.23, 5.01, 1.14], "Zn93": [7.74, 6.73, 3.68], "Zn94": [10.51, 5.32, 5.87], "Zn95": [1.59, 2.38, 10.54], "Zn96": [7.19, 2.69, 8.01], "Zn97": [9.67, 7.8, 5.23], "Zn98": [2.2, 3.36, 3.05], "Zn99": [2.99, 4.13, 5.66], "Zn100": [5.96, 1.13, 5.34], "Zn101": [0.63, 10.22, 6.4], "Zn102": [4.82, 1.91, 2.2], "Zn103": [8.26, 5.74, 8.96], "Zn104": [2.43, 6.71, 3.83], "Cu105": [4.86, 7.73, 2.02]}}, "gap_in_hse06_ev": 2.77, "gap_in_r2scan_ev": 1.54, "levels": [{"charges": "+1/0", "above_valence_edge_in_hse06_ev": 1.58, "below_conduction_edge_in_hse06_ev": 1.19, "above_valence_edge_in_r2scan_ev": -0.11, "notes_on_hse06": ["Here a carrier lies mainly on the film's atoms beyond the defect's first neighbours at charge +1, in a trap that the film has anyway or that the defect made."]}, {"charges": "0/−1", "above_valence_edge_in_hse06_ev": 1.25, "below_conduction_edge_in_hse06_ev": 1.52, "above_valence_edge_in_r2scan_ev": 0.91}, {"charges": "−1/−2", "above_valence_edge_in_hse06_ev": 3.34, "below_conduction_edge_in_hse06_ev": -0.57, "above_valence_edge_in_r2scan_ev": 2.26, "notes_on_hse06": ["Here it lies above the conduction edge, so charge −2 is at best metastable."]}, {"charges": "+1/−1", "above_valence_edge_in_hse06_ev": 1.41, "below_conduction_edge_in_hse06_ev": 1.35, "above_valence_edge_in_r2scan_ev": 0.4, "notes_on_hse06": ["Here a carrier lies mainly on the film's atoms beyond the defect's first neighbours at charge +1, in a trap that the film has anyway or that the defect made."]}], "vertical_levels": [{"from_charge": "0", "to_charge": "−1", "above_valence_edge_in_hse06_ev": 2.37, "below_conduction_edge_in_hse06_ev": 0.4}, {"from_charge": "−1", "to_charge": "0", "above_valence_edge_in_hse06_ev": 0.27, "below_conduction_edge_in_hse06_ev": 2.5}, {"from_charge": "−2", "to_charge": "−1", "above_valence_edge_in_hse06_ev": 1.61, "below_conduction_edge_in_hse06_ev": 1.16}], "u_by_charge_in_hse06_ev": {"−1": 2.09}, "states_in_hse06": [{"charge": "+1", "unpaired_electrons": 1, "carriers": "some trapped elsewhere in the film", "lowest_of_the_charges_tried_at_fermi_levels": "below 1.41 eV", "formation_energy_in_r2scan_ev": 4.27, "correction_included_in_hse06_ev": 0.22, "bonds_of_the_added_Cu": "O at 1.85, O at 1.90, O at 1.99, O at 2.19, O at 2.28 Å", "new_bonds_between_anions": ["O32–O66 at 1.44 Å"], "atoms_with_most_spin": [{"atom": "Cu105", "spin": 0.76}], "trapped_pairs": [{"what": "two holes, in a new bond", "mainly_on": [{"atom": "O32", "from_the_added_atom_angstrom": 4.4, "bonds": "O at 1.44, In at 2.11, Zn at 2.28, In at 2.30 Å"}, {"atom": "O66", "from_the_added_atom_angstrom": 4.9, "bonds": "O at 1.44, Ga at 1.95, Zn at 2.08 Å"}]}], "other_minima": [{"uncorrected_energy_over_this_in_hse06_ev": 0.5, "unpaired_electrons": 1}, {"uncorrected_energy_over_this_in_hse06_ev": 0.73, "unpaired_electrons": 3}, {"uncorrected_energy_over_this_in_hse06_ev": 1.37, "unpaired_electrons": 3, "carriers": "on or beside the defect"}, {"uncorrected_energy_over_this_in_hse06_ev": 1.42, "unpaired_electrons": 1, "carriers": "on or beside the defect"}, {"uncorrected_energy_over_this_in_hse06_ev": 1.52, "unpaired_electrons": 1, "carriers": "on or beside the defect"}, {"uncorrected_energy_over_this_in_hse06_ev": 1.58, "unpaired_electrons": 3, "carriers": "on or beside the defect"}], "unpaired_electrons_tried_in_either_method": [1, 3], "starts": {"HSE06": 8, "r²SCAN": 27}, "largest_force_ev_per_angstrom": 0.018, "relaxed_positions_of_atoms_that_moved_over_0.15_angstrom": {"Ga1": [1.86, 8.31, 0.94], "Ga2": [5.68, 3.96, 3.72], "Ga3": [10.81, 1.85, 2.49], "Ga4": [3.06, 4.33, 8.7], "Ga5": [3.11, 0.84, 4.89], "Ga7": [8.97, 3.07, 10.85], "Ga9": [3.76, 7.19, 9.66], "Ga11": [4.88, 6.79, 4.97], "In16": [8.25, 0.04, 11.02], "In18": [6.84, 8.5, 10.25], "In21": [9.31, 7.34, 0.8], "In22": [-0.3, 2.11, 8.23], "In23": [10.25, 9.66, 2.85], "In24": [7.1, 9.14, 3.45], "In26": [7.91, 1.47, 3.03], "In27": [2.45, 11.34, 1.66], "In28": [5.63, 2.27, 10.86], "In29": [6.23, 5.27, 1.03], "O30": [7.23, -0.15, 4.44], "O32": [4.56, 3.69, 1.19], "O33": [9.91, 5.95, 4.29], "O34": [6.01, 9.53, 1.7], "O37": [4.11, 0.72, 0.44], "O38": [6.71, 1.25, 1.31], "O39": [4.77, 8.48, 10.46], "O42": [8.63, 1.65, 9.6], "O43": [2.36, 4.23, 10.49], "O45": [4.39, 1.2, 6.19], "O46": [8.64, 7.95, 2.7], "O47": [10.41, 3.62, 9.84], "O49": [3.15, 8.03, 8.14], "O51": [7.27, 3.78, 10.81], "O52": [2.46, 10.43, 5.68], "O53": [7.56, 1.23, 6.93], "O54": [4.52, 6.32, 1.19], "O55": [8.9, 9.19, 10.44], "O57": [1.61, 2.22, 1.48], "O58": [10.32, 9.59, 4.94], "O59": [8.65, -0.37, 2.11], "O60": [3.78, 0.42, 3.25], "O62": [0.11, 8.36, 1.36], "O65": [9.3, 2.27, 1.54], "O66": [4.36, 3.18, 2.52], "O68": [2.76, 8.32, 2.49], "O70": [6.59, 2.52, 4.26], "O71": [5.76, 6.68, 6.58], "O72": [7.82, 7.8, 5.18], "O75": [5.64, 7.63, 3.57], "O76": [4.17, 4.1, 7.15], "O77": [0.69, 11.24, 2.67], "O80": [9.66, 1.44, 4.26], "O81": [7.23, 4.54, 8.04], "O82": [7.41, 6.66, 0.12], "O83": [0.65, 0.91, 9.68], "O84": [4.47, 5.02, 4.56], "Zn91": [4.5, 10.39, 10.11], "Zn92": [2.97, 5.31, 0.99], "Zn93": [8.0, 6.35, 3.75], "Zn94": [10.64, 5.27, 6.09], "Zn96": [7.28, 2.63, 8.23], "Zn98": [2.34, 3.36, 2.96], "Zn100": [6.17, 1.17, 5.55], "Zn102": [5.26, 0.15, 2.06], "Zn103": [8.13, 5.8, 9.19], "Zn104": [2.38, 6.91, 3.76], "Cu105": [4.82, 8.05, 1.8]}}, {"charge": "0", "unpaired_electrons": 0, "carriers": "on or beside the defect", "formation_energy_in_r2scan_ev": 4.16, "bonds_of_the_added_Cu": "O at 1.80, O at 1.80, O at 1.90, O at 1.92 Å", "other_minima": [{"uncorrected_energy_over_this_in_hse06_ev": -0.06, "unpaired_electrons": 2, "carriers": "some trapped elsewhere in the film"}, {"uncorrected_energy_over_this_in_hse06_ev": 0.09, "unpaired_electrons": 0}, {"uncorrected_energy_over_this_in_hse06_ev": 0.12, "unpaired_electrons": 2}, {"uncorrected_energy_over_this_in_hse06_ev": 1.24, "unpaired_electrons": 0, "carriers": "some trapped elsewhere in the film"}, {"uncorrected_energy_over_this_in_hse06_ev": 1.62, "unpaired_electrons": 2, "carriers": "some away from the defect"}], "unpaired_electrons_tried_in_either_method": [0, 2], "starts": {"HSE06": 7, "r²SCAN": 23}, "largest_force_ev_per_angstrom": 0.042, "relaxed_positions_of_atoms_that_moved_over_0.15_angstrom": {"Ga3": [10.68, 1.94, 2.37], "Ga9": [3.77, 7.01, 9.67], "Ga11": [4.9, 7.0, 4.93], "In15": [0.67, 5.31, 10.16], "In18": [6.94, 8.53, 10.15], "In19": [1.81, 6.95, 7.03], "In22": [0.33, 2.23, 8.15], "In23": [10.95, 9.92, 3.04], "In27": [3.35, 10.43, 2.23], "O31": [2.48, 2.36, 8.64], "O34": [5.24, 9.55, 1.71], "O35": [6.24, 10.42, 9.69], "O37": [3.99, 0.82, 0.55], "O39": [4.83, 8.17, 10.66], "O41": [2.28, 6.74, 10.76], "O42": [8.34, 1.59, 9.85], "O43": [2.67, 4.05, 10.63], "O46": [8.54, 8.34, 2.64], "O47": [10.57, 3.51, 9.77], "O48": [7.59, 7.51, 8.44], "O49": [3.21, 7.94, 8.21], "O56": [1.71, 5.61, 5.41], "O57": [1.5, 2.27, 1.62], "O59": [10.3, 0.22, 1.71], "O60": [4.34, 0.62, 3.57], "O61": [1.81, 5.53, 2.63], "O62": [0.16, 8.37, 1.54], "O64": [2.37, 9.74, 10.92], "O65": [9.17, 2.7, 1.56], "O68": [2.79, 8.35, 2.48], "O70": [6.39, 2.65, 4.13], "O71": [5.6, 6.89, 6.63], "O72": [7.79, 7.72, 5.24], "O73": [10.57, 3.55, 6.64], "O75": [5.68, 7.71, 3.38], "O77": [1.76, 11.08, 3.36], "O82": [7.31, 6.98, 0.5], "O83": [0.38, 0.6, 9.58], "O85": [0.76, 9.28, 8.1], "O89": [0.12, 3.53, 3.48], "Zn91": [4.31, 10.18, 10.3], "Zn92": [3.13, 5.06, 1.26], "Zn95": [2.54, 2.1, 10.87], "Zn96": [7.05, 2.72, 7.87], "Zn102": [4.65, 1.95, 2.16], "Zn104": [2.34, 6.9, 3.88], "Cu105": [4.99, 7.77, 1.62]}}, {"charge": "−1", "unpaired_electrons": 1, "carriers": "on or beside the defect", "lowest_of_the_charges_tried_at_fermi_levels": "above 1.41 eV", "formation_energy_in_r2scan_ev": 5.07, "correction_included_in_hse06_ev": 0.07, "bonds_of_the_added_Cu": "O at 1.86, O at 1.90, O at 2.08, O at 2.15, O at 2.31 Å", "atoms_with_most_spin": [{"atom": "Cu105", "spin": 0.74}], "other_minima": [{"uncorrected_energy_over_this_in_hse06_ev": 0.23, "unpaired_electrons": 1}], "unpaired_electrons_tried_in_either_method": [1], "starts": {"HSE06": 2, "r²SCAN": 23}, "largest_force_ev_per_angstrom": 0.022, "relaxed_positions_of_atoms_that_moved_over_0.15_angstrom": {"Ga3": [10.68, 1.93, 2.38], "Ga9": [3.77, 7.02, 9.63], "In18": [6.92, 8.55, 10.18], "In22": [0.32, 2.25, 8.15], "In23": [10.91, 9.91, 3.05], "In27": [3.36, 10.41, 2.22], "O31": [2.47, 2.35, 8.61], "O32": [6.24, 2.72, 1.28], "O34": [5.21, 9.64, 1.63], "O35": [6.3, 10.47, 9.69], "O37": [3.97, 0.87, 0.52], "O39": [4.84, 8.24, 10.44], "O42": [8.35, 1.62, 9.85], "O46": [8.53, 8.4, 2.7], "O47": [10.54, 3.54, 9.76], "O49": [3.12, 7.94, 8.18], "O57": [1.5, 2.25, 1.65], "O59": [10.31, 0.21, 1.71], "O60": [4.33, 0.63, 3.57], "O62": [0.17, 8.34, 1.58], "O64": [2.36, 9.76, 10.97], "O65": [9.17, 2.7, 1.57], "O66": [4.0, 3.65, 2.71], "O68": [2.84, 8.28, 2.46], "O70": [6.44, 2.67, 4.17], "O73": [10.55, 3.56, 6.64], "O77": [1.76, 11.01, 3.36], "O82": [7.31, 7.02, 0.56], "O83": [0.42, 0.67, 9.66], "O84": [4.6, 5.21, 4.8], "O85": [0.7, 9.37, 8.16], "O89": [0.1, 3.53, 3.49], "Zn93": [7.61, 6.82, 3.6], "Zn95": [2.47, 2.07, 10.86], "Zn96": [7.07, 2.71, 7.89], "Zn102": [4.6, 1.95, 2.13], "Zn104": [2.37, 6.85, 3.85], "Cu105": [4.93, 7.76, 1.64]}}, {"charge": "−2", "unpaired_electrons": 0, "carriers": "on or beside the defect", "formation_energy_in_r2scan_ev": 7.34, "correction_included_in_hse06_ev": 0.32, "bonds_of_the_added_Cu": "O at 1.87, O at 1.91, O at 2.29 Å", "other_minima": [{"uncorrected_energy_over_this_in_hse06_ev": 0.19, "unpaired_electrons": 0}, {"uncorrected_energy_over_this_in_hse06_ev": 0.27, "unpaired_electrons": 2, "carriers": "some away from the defect"}], "unpaired_electrons_tried_in_either_method": [0, 2], "starts": {"HSE06": 3, "r²SCAN": 20}, "largest_force_ev_per_angstrom": 0.028, "relaxed_positions_of_atoms_that_moved_over_0.15_angstrom": {"Ga1": [1.72, 8.11, 0.94], "Ga3": [10.65, 1.9, 2.47], "Ga5": [3.0, 0.74, 4.84], "Ga6": [7.02, 8.21, 6.76], "Ga9": [3.85, 6.98, 9.8], "In16": [9.42, 0.01, 11.0], "In17": [3.84, 9.28, 7.1], "In18": [6.91, 8.57, 10.11], "In19": [1.8, 6.79, 7.01], "In21": [9.22, 7.38, 0.81], "In22": [0.34, 2.25, 8.17], "In23": [11.2, 9.82, 3.06], "In24": [6.73, 9.72, 2.7], "In26": [7.64, 1.78, 2.76], "In27": [3.36, 10.45, 2.18], "In29": [6.34, 5.03, 0.75], "O32": [6.18, 2.74, 1.23], "O33": [10.01, 6.18, 4.17], "O34": [5.06, 9.54, 1.46], "O37": [3.84, 0.89, 0.5], "O39": [4.93, 8.41, 9.81], "O40": [3.13, 7.74, 5.47], "O41": [2.22, 6.74, 10.76], "O42": [8.49, 1.54, 9.92], "O43": [2.56, 3.96, 10.59], "O45": [4.33, 1.25, 6.17], "O46": [8.2, 8.29, 2.46], "O47": [10.56, 3.51, 9.8], "O48": [7.68, 7.56, 8.38], "O49": [2.96, 7.84, 8.29], "O51": [7.75, 4.26, 10.27], "O52": [2.55, 10.42, 5.96], "O54": [4.56, 6.12, 0.76], "O57": [1.43, 2.31, 1.68], "O58": [10.4, 9.64, 4.96], "O59": [10.33, 0.15, 1.83], "O60": [4.41, 0.67, 3.52], "O62": [0.0, 8.4, 1.42], "O64": [2.39, 9.7, 11.0], "O65": [9.16, 2.66, 1.62], "O68": [2.31, 8.5, 2.66], "O70": [6.47, 2.74, 4.17], "O72": [7.86, 7.5, 5.34], "O73": [10.51, 3.56, 6.66], "O75": [5.6, 8.0, 3.76], "O77": [1.84, 11.17, 3.4], "O80": [9.76, 1.44, 4.17], "O82": [7.33, 6.81, 0.15], "O83": [0.65, 0.77, 9.83], "O84": [4.6, 5.21, 4.82], "O86": [6.8, 5.23, 2.78], "O87": [1.7, 5.18, 8.31], "O89": [0.08, 3.55, 3.55], "Zn93": [7.44, 6.87, 3.57], "Zn95": [2.21, 1.97, 10.82], "Zn96": [7.01, 2.79, 7.71], "Zn100": [5.96, 1.11, 5.18], "Zn102": [4.5, 1.98, 2.01], "Zn104": [2.25, 6.86, 3.91], "Cu105": [4.84, 7.36, 2.13]}}]}